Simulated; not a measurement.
{"formula": "V5Fe2", "space_group": "C2/m", "property": "electric field gradients and quadrupole couplings", "method": {"name": "r²SCAN", "program": "dft", "known_error": "In our tests on 74 crystals, none a known magnet or with a U, 83 quadrupole couplings lay typically 10% from the measured ones, but small ones can be far off, and in four salts with nearly degenerate d orbitals Fe's Mössbauer splittings were mostly 1.6 to 3 times too large."}, "notes": ["The gradients are for atoms at rest. Vzz is the tensor's principal value of largest size. A coupling is the size of eQVzz/h, for the isotope's tabulated quadrupole moment Q (Stone, IAEA, INDC(NDS)-0833, 2021). A site's number counts its element's sites in the structure's order.", "The gradients are those of the magnetic state, whose order, uneven filling of the orbitals or slight distortion can give a site a gradient or an asymmetry that the structure's symmetry forbids. Where it makes a site's atoms differ, the largest is given. An NQR line leaves out the hyperfine field of that order, which would split it.", "The remaining notes are on the crystal's structure and ground state.", "r²SCAN puts the magnetic metals Cr, Fe and Co too low in energy beside many of their compounds, so one that has been made can seem unstable, most of all where that element is among its competing phases.", "r²SCAN can give a metal moments that are too large, or that the real one lacks, and can choose the wrong order."], "caution": "Some of these results are doubtful; see the notes after them.", "structure": {"cell": {"a": 9.273, "b": 2.961, "c": 6.538, "beta": 98.25}, "sites": [["V", "2a", 0, 0, 0], ["V", "4i", 0.1401, 0, 0.4289], ["V", "4i", 0.2846, 0, 0.8556], ["Fe", "4i", 0.4276, 0, 0.2869]], "relaxed_in": "r²SCAN", "starting_structure": "a calculated one from the Alexandria database"}, "values": {"sites": {"V1": {"Vzz_1e21_V_per_m2": 1.25, "asymmetry": 0.04, "Vzz_axis": "at 37° to its shortest bond (to Fe)", "isotope": "51V", "quadrupole_coupling_size_MHz": 1.57, "highest_NQR_line_MHz": 0.337}, "V2": {"Vzz_1e21_V_per_m2": 1.78, "asymmetry": 0.39, "Vzz_axis": "at 52° to its shortest bond (to Fe)", "isotope": "51V", "quadrupole_coupling_size_MHz": 2.24, "highest_NQR_line_MHz": 0.472}, "V3": {"Vzz_1e21_V_per_m2": -1.96, "asymmetry": 0.5, "Vzz_axis": "along b", "isotope": "51V", "quadrupole_coupling_size_MHz": 2.47, "highest_NQR_line_MHz": 0.515}, "Fe": {"Vzz_1e21_V_per_m2": 2.46, "asymmetry": 0.73}}}, "ground_state": {"method": "r²SCAN", "program": "dft", "energy_above_hull_meV_per_atom": 18, "magnetic_order": "antiferromagnetic"}, "notes_on_the_results": {"notes": ["By Löwdin's projections, V1's d orbitals hold 3.98 electrons, and dxy + dx²−y² − (dxz + dyz)/2 − dz² is +0.20, with z along the axis of Vzz; V2's d orbitals hold 4.00 electrons, and dxy + dx²−y² − (dxz + dyz)/2 − dz² is +0.01, with z along the axis of Vzz; V3's d orbitals hold 4.05 electrons, and dxy + dx²−y² − (dxz + dyz)/2 − dz² is −0.02, with z along the axis of Vzz. These counts move charge from anions to cations, so they compare only between sites with like neighbours, and to about 0.03 electron. A positive imbalance makes Vzz more positive, but uneven p orbitals, which aren't counted, often outweigh it.", "At Fe, a coarser mesh of k-points may change the gradient by up to a quarter, or by 0.04 × 10²¹ V/m² where it is small."]}, "run_times": {"this_property": ["r²SCAN single point with electric field gradients, 2 runs (14 atoms, spin-polarised): 45 s (480 k-points) and 90 s (990 k-points) on 16 vCPUs (AMD EPYC).", "r²SCAN single point (14 atoms, 576 k-points, spin-polarised): 63 s on 16 vCPUs (AMD EPYC).", "Together these used 53 vCPU-minutes."]}}